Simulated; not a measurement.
{"subject": "Diffusion of Be along the Σ5 (310)[001] symmetric tilt boundary of Cu (fcc)", "series": ["Solutes and the host's own atoms diffusing along the Σ5 (310)[001] symmetric tilt boundary of Cu (fcc), in which the moving element changes", "Diffusion of Be along grain boundaries of Cu (fcc), in which the boundary changes", "Diffusion of Be along the Σ5 (310)[001] symmetric tilt boundary of metals, in which the host changes"], "method": "Plane-wave PAW r²SCAN, at a cutoff of 450 eV, with no spin–orbit coupling, zero-point energy, tunnelling or entropy. The periodic cell has 160 sites and one defect, 9.1 Å from its images. Its size is fixed, as are the atoms at its second boundary, 11.6 Å away. The perfect crystal's cell has 108 sites, and meshes that are about as dense. A learned potential proposed the defect's forms and the hops between them, some of several atoms at once, within about 4.5 Å of the boundary. An optimiser of ours then relaxed on r²SCAN's forces the forms that might be lowest, and the forms and saddles of the lowest routes, aiming at 0.03 eV/Å, on 4 k-points and with a Gaussian smearing of 0.25 eV. Those runs had no spin. It passed by those of the host's hops that the potential, corrected by the case's DFT results, put about 0.3 eV or more under their route's top. Hops in which atoms pass from site to site in a ring round the cell were left out. Each relaxed hop was traced from end to end, in steps that move no atom by more than about 1 Å, so a short one may have no points but its ends and its top. No frequencies were calculated. Each energy is a single point on 32 k-points, with a search for lower electronic states, extrapolated from a smearing of 0.15 eV. There the program solves a few k-points and interpolates to the rest, and the search's trials take a coarser mesh. The other methods are such single points on r²SCAN's deciding structures, on 32 k-points, scaled to their own volume of Cu: PBEsol (360 eV, lengths × 0.9964) and RPBE (360 eV, lengths × 1.0269). Lengths, charges and moments are r²SCAN's. A route is a chain of hops that carries Be on without end, at least partly along the named direction, and its migration barrier is its highest point over that defect's lowest form. A guest and its vacancy or extra atom travel together, within about half the cell's width, so routes on which they part are left out. Each activation energy counts from the lowest state in its own cell, so where the boundary binds the mover it can have a higher one than the crystal and still carry more. An activation energy adds the cost of forming that defect from the lowest state of Be in the same cell, with the host's atoms taken from or given to the perfect crystal.", "known_errors": "In random cases without a gap, a second search, twice as hard and on another potential, changed the easiest direction's value by 0.03 eV on average (2% of the mean value), and by over 0.1 eV in 4 of 32, and the other direction's by 0.02 eV on average (1% of the mean value), and by over 0.1 eV in 3 of 32. In tests, mostly of metals' grain boundaries, a new search in a cell of about twice the area changed the easiest direction's value by 0.15 eV on average (8% of the mean value), and by over 0.1 eV in 7 of 12, and the other direction's by 0.13 eV on average (6% of the mean value), and by over 0.1 eV in 3 of 11. One ordered boundary or interface at 0 K isn't a real one, which is more disordered and has many routes.", "lab_check": "This sort missed its lab check, of activation energies in metals. Differences between guests in one metal were off by 0.41 eV, or 148% of their measured size. Differences between metals' self-diffusion were off by 0.50 eV, or 54% of their measured size. Most guests' measurements are of the triple product, which includes segregation, and were compared with the route's top over the guest in the perfect crystal. The median of three of our higher-energy boundaries stood for a polycrystal. Each was taken in its easiest direction, though a real polycrystal needs the harder ones too.", "clean_boundary": {"method": "r²SCAN", "crystal": "fcc", "sigma": 5, "disorientation_deg": 36.87, "energy_J_m2": 0.972, "excess_volume_A": 0.33, "work_of_separation_J_m2": 2.82, "roomiest_hole_radius_A": 2.03, "roomiest_hole_radius_in_the_bulk_A": 1.79, "repeat_in_coincidence_cells": 1, "found_by": "A search of 1,189 trials on interatomic potentials, ranked by the learned PET-MAD, varied the grains' slide, the boundary's number of atoms and its repeat, at the crystal's composition. r²SCAN relaxed the lowest candidates, and this is the lowest of those that ended soundly, or the simplest that ties with it."}, "in_the_perfect_crystal": [{"defect": "Be on a site", "searched": {"PET-MAD": {"starts": 5, "forms": 1}, "r²SCAN": {"forms": 1}}, "forms": [{"form": "A", "Be": {"neighbours_A": {"Cu": [2.49, 2.49, 2.49, 2.49, 2.49, 2.49, 2.49, 2.49, 2.5, 2.5, 2.5, 2.5]}, "next_atom_beyond_those_A": 3.58, "Voronoi_volume_A3": 11.0, "from_the_nearest_Cu_site_A": 0.0, "Bader_charge_e": 1.26}, "over_the_lowest_form_eV": {"r²SCAN": 0.0}}], "lowest_form_over_the_lowest_state_of_Be_here_eV": {"r²SCAN": 0.0, "PBEsol": 0.0, "RPBE": 0.0}}, {"defect": "Be in place of Cu, with one Cu vacancy", "searched": {"PET-MAD": {"starts": 20, "forms": 4, "paths": 6}, "r²SCAN": {"forms": 4, "paths": 2}}, "forms": [{"form": "A", "Be": {"neighbours_A": {"Cu": [2.48, 2.48, 2.48, 2.48, 2.48, 2.48, 2.49, 2.49, 2.51, 2.51, 2.51, 2.51]}, "next_atom_beyond_those_A": 3.57, "Voronoi_volume_A3": 10.9, "from_the_nearest_Cu_site_A": 0.02, "Bader_charge_e": 1.27}, "emptiest_Cu_site_before_it_was_emptied": {"neighbours_A": {"Cu": [2.53, 2.53, 2.53, 2.53, 2.53, 2.53, 2.53, 2.53, 2.53, 2.53, 2.53, 2.53]}, "next_atom_beyond_those_A": 3.58, "Voronoi_volume_A3": 11.4}, "nearest_atom_to_that_site_now_A": 2.49, "Be_to_that_A": 3.55, "over_the_lowest_form_eV": {"r²SCAN": 0.0}}, {"form": "B", "Be": {"neighbours_A": {"Cu": [2.49, 2.49, 2.49, 2.49, 2.49, 2.49, 2.5, 2.5, 2.5, 2.5, 2.5, 2.52]}, "next_atom_beyond_those_A": 3.57, "Voronoi_volume_A3": 11.0, "from_the_nearest_Cu_site_A": 0.01}, "emptiest_Cu_site_before_it_was_emptied": {"neighbours_A": {"Cu": [2.53, 2.53, 2.53, 2.53, 2.53, 2.53, 2.53, 2.53, 2.53, 2.53, 2.53, 2.53]}, "next_atom_beyond_those_A": 3.58, "Voronoi_volume_A3": 11.4}, "nearest_atom_to_that_site_now_A": 2.49, "Be_to_that_A": 5.06, "over_the_lowest_form_eV": {"r²SCAN": 0.02}}, {"form": "C", "Be": {"neighbours_A": {"Cu": [2.45, 2.46, 2.46, 2.46, 2.46, 2.48, 2.48, 2.49, 2.49, 2.49, 2.49]}, "next_atom_beyond_those_A": 3.54, "Voronoi_volume_A3": 11.4, "from_the_nearest_Cu_site_A": 0.06}, "emptiest_Cu_site_before_it_was_emptied": {"neighbours_A": {"Cu": [2.53, 2.53, 2.53, 2.53, 2.53, 2.53, 2.53, 2.53, 2.53, 2.53, 2.53, 2.53]}, "next_atom_beyond_those_A": 3.58, "Voronoi_volume_A3": 11.4}, "nearest_atom_to_that_site_now_A": 2.45, "Be_to_that_A": 2.59, "over_the_lowest_form_eV": {"r²SCAN": 0.04}}], "lowest_form_over_the_lowest_state_of_Be_here_eV": {"r²SCAN": 1.15, "PBEsol": 1.24, "RPBE": 0.99}, "main_hops": [{"hop": 1, "between_forms": ["C", "C"], "atoms_that_move_A": [["Be", 2.64]], "Be_at_the_top": {"neighbours_A": {"Cu": [2.23, 2.23, 2.23, 2.23, 2.72, 2.72, 2.72, 2.72]}, "next_atom_beyond_those_A": 3.32, "Voronoi_volume_A3": 13.6, "Bader_charge_e": 1.48}, "top_over_its_two_ends_eV": {"r²SCAN": [0.61, 0.61]}, "top_over_the_lowest_form_eV": {"r²SCAN": 0.65}}, {"hop": 2, "between_forms": ["C", "C"], "atoms_that_move_A": [["Cu", 2.38]], "Cu_at_the_top": {"neighbours_A": {"Be": [2.24], "Cu": [2.31, 2.35, 2.42, 2.6, 2.61, 2.83, 2.83]}, "next_atom_beyond_those_A": 3.14, "Voronoi_volume_A3": 14.2, "Bader_charge_e": -0.2}, "top_over_its_two_ends_eV": {"r²SCAN": [0.61, 0.61]}, "top_over_the_lowest_form_eV": {"r²SCAN": 0.65}}], "lowest_route_in_any_direction": {"hops_in_a_repeat": 4, "repeat_A": 2.53, "highest_hop": 2, "migration_barrier_eV": {"r²SCAN": 0.65, "PBEsol": 0.65, "RPBE": 0.58}}}, {"defect": "Be as an interstitial, or on a site beside an interstitial Cu atom", "searched": {"PET-MAD": {"starts": 46, "forms": 3, "paths": 26}, "r²SCAN": {"forms": 2, "paths": 1}}, "forms": [{"form": "A", "Be": {"neighbours_A": {"Cu": [2.01, 2.01, 2.02, 2.02, 2.02, 2.03]}, "next_atom_beyond_those_A": 3.02, "Voronoi_volume_A3": 8.2, "from_the_nearest_Cu_site_A": 1.74, "Bader_charge_e": 1.42}, "over_the_lowest_form_eV": {"r²SCAN": 0.0}}, {"form": "B", "Be": {"neighbours_A": {"Cu": [1.99, 1.99, 2.0, 2.05, 2.06, 2.07]}, "next_atom_beyond_those_A": 2.79, "Voronoi_volume_A3": 8.2, "from_the_nearest_Cu_site_A": 1.64, "Bader_charge_e": 1.43}, "over_the_lowest_form_eV": {"r²SCAN": 0.0}}], "lowest_form_over_the_lowest_state_of_Be_here_eV": {"r²SCAN": 2.03, "PBEsol": 2.07, "RPBE": 1.68}, "main_hops": [{"hop": 1, "between_forms": ["B", "B"], "atoms_that_move_A": [["Be", 2.3]], "Be_at_the_top": {"neighbours_A": {"Cu": [1.89, 1.89, 2.2, 2.2, 2.2, 2.21]}, "next_atom_beyond_those_A": 2.77, "Voronoi_volume_A3": 8.8, "Bader_charge_e": 1.43}, "top_over_its_two_ends_eV": {"r²SCAN": [0.57, 0.57]}, "top_over_the_lowest_form_eV": {"r²SCAN": 0.57}}], "lowest_route_in_any_direction": {"hops_in_a_repeat": 1, "repeat_A": 2.53, "highest_hop": 1, "migration_barrier_eV": {"r²SCAN": 0.57, "PBEsol": 0.58, "RPBE": 0.51}}}], "at_the_boundary": [{"defect": "Be on a site", "searched": {"PET-MAD": {"starts": 25, "forms": 9}, "r²SCAN": {"forms": 2}}, "forms": [{"form": "A", "Be": {"height_A": 0.0, "neighbours_A": {"Cu": [2.33, 2.33, 2.33, 2.34, 2.34, 2.34, 2.46, 2.46, 2.48, 2.48]}, "next_atom_beyond_those_A": 3.43, "Voronoi_volume_A3": 10.3, "from_the_nearest_Cu_site_A": 0.01, "Bader_charge_e": 1.31}, "over_the_lowest_form_eV": {"r²SCAN": 0.0}}, {"form": "B", "Be": {"height_A": 1.21, "neighbours_A": {"Cu": [2.22, 2.31, 2.35, 2.36, 2.36, 2.45, 2.46, 2.46, 2.6, 2.61]}, "next_atom_beyond_those_A": 3.37, "Voronoi_volume_A3": 10.9, "from_the_nearest_Cu_site_A": 0.08, "Bader_charge_e": 1.37}, "over_the_lowest_form_eV": {"r²SCAN": 0.06}}], "lowest_form_over_the_lowest_state_of_Be_here_eV": {"r²SCAN": 0.27, "PBEsol": 0.29, "RPBE": 0.28}}, {"defect": "Be in place of Cu, with one Cu vacancy", "searched": {"PET-MAD": {"starts": 202, "forms": 179, "paths": 428}, "r²SCAN": {"forms": 16, "paths": 13, "further_tops_looked_at": 10}}, "forms": [{"form": "A", "Be": {"height_A": 0.05, "neighbours_A": {"Cu": [2.25, 2.27, 2.27, 2.27, 2.29, 2.29, 2.37, 2.37, 2.41]}, "next_atom_beyond_those_A": 3.35, "Voronoi_volume_A3": 9.7, "from_the_nearest_Cu_site_A": 0.21, "Bader_charge_e": 1.35}, "emptiest_Cu_site_before_it_was_emptied": {"height_A": 1.15, "neighbours_A": {"Cu": [2.29, 2.42, 2.44, 2.44, 2.44, 2.51, 2.52, 2.52, 2.65, 2.65]}, "next_atom_beyond_those_A": 3.43, "Voronoi_volume_A3": 11.9}, "nearest_atom_to_that_site_now_A": 1.69, "Be_to_that_A": 2.72, "over_the_lowest_form_eV": {"r²SCAN": 0.0}}, {"form": "B", "Be": {"height_A": 1.2, "neighbours_A": {"Cu": [2.21, 2.29, 2.34, 2.34, 2.35, 2.42, 2.46, 2.48, 2.56, 2.61]}, "next_atom_beyond_those_A": 3.35, "Voronoi_volume_A3": 10.7, "from_the_nearest_Cu_site_A": 0.08, "Bader_charge_e": 1.38}, "emptiest_Cu_site_before_it_was_emptied": {"height_A": 1.15, "neighbours_A": {"Cu": [2.29, 2.42, 2.44, 2.44, 2.44, 2.51, 2.52, 2.52, 2.65, 2.65]}, "next_atom_beyond_those_A": 3.43, "Voronoi_volume_A3": 11.9}, "nearest_atom_to_that_site_now_A": 1.89, "Be_to_that_A": 3.59, "over_the_lowest_form_eV": {"r²SCAN": 0.18}}, {"form": "C", "Be": {"height_A": 0.31, "neighbours_A": {"Cu": [2.15, 2.2, 2.26, 2.27, 2.27, 2.33, 2.41, 2.42]}, "next_atom_beyond_those_A": 3.03, "Voronoi_volume_A3": 11.0, "from_the_nearest_Cu_site_A": 1.83, "Bader_charge_e": 1.45}, "emptiest_Cu_site_before_it_was_emptied": {"height_A": 1.15, "neighbours_A": {"Cu": [2.29, 2.42, 2.44, 2.44, 2.44, 2.51, 2.52, 2.52, 2.65, 2.65]}, "next_atom_beyond_those_A": 3.43, "Voronoi_volume_A3": 11.9}, "nearest_atom_to_that_site_now_A": 2.0, "Be_to_that_A": 2.01, "over_the_lowest_form_eV": {"r²SCAN": 0.57}}, {"form": "D", "Be": {"height_A": 2.15, "neighbours_A": {"Cu": [2.33, 2.39, 2.39, 2.44, 2.46, 2.46, 2.48, 2.48, 2.48, 2.84, 2.85]}, "next_atom_beyond_those_A": 3.55, "Voronoi_volume_A3": 11.7, "from_the_nearest_Cu_site_A": 0.06, "Bader_charge_e": 1.3}, "emptiest_Cu_site_before_it_was_emptied": {"height_A": 0.0, "neighbours_A": {"Cu": [2.41, 2.41, 2.43, 2.43, 2.43, 2.43, 2.51, 2.51, 2.56, 2.56]}, "next_atom_beyond_those_A": 3.46, "Voronoi_volume_A3": 11.4}, "nearest_atom_to_that_site_now_A": 2.19, "Be_to_that_A": 2.48, "over_the_lowest_form_eV": {"r²SCAN": 0.65}}, {"form": "E", "Be": {"height_A": 0.05, "neighbours_A": {"Cu": [2.3, 2.3, 2.3, 2.36, 2.36, 2.45, 2.45, 2.5, 2.63]}, "next_atom_beyond_those_A": 3.22, "Voronoi_volume_A3": 11.6, "from_the_nearest_Cu_site_A": 0.16, "Bader_charge_e": 1.26}, "emptiest_Cu_site_before_it_was_emptied": {"height_A": 2.1, "neighbours_A": {"Cu": [2.41, 2.42, 2.51, 2.51, 2.53, 2.53, 2.55, 2.55, 2.55, 2.55, 2.83, 2.83]}, "next_atom_beyond_those_A": 3.56, "Voronoi_volume_A3": 11.8}, "nearest_atom_to_that_site_now_A": 2.16, "Be_to_that_A": 2.3, "over_the_lowest_form_eV": {"r²SCAN": 0.69}}], "lowest_form_over_the_lowest_state_of_Be_here_eV": {"r²SCAN": 0.78, "PBEsol": 0.82, "RPBE": 0.68}, "main_hops": [{"hop": 1, "between_forms": ["B", "C"], "atoms_that_move_A": [["Be", 2.03]], "Be_at_the_top": {"height_A": 0.71, "neighbours_A": {"Cu": [2.14, 2.15, 2.18, 2.23, 2.3]}, "next_atom_beyond_those_A": 2.62, "Voronoi_volume_A3": 11.6, "Bader_charge_e": 1.45}, "top_over_its_two_ends_eV": {"r²SCAN": [0.59, 0.2]}, "top_over_the_lowest_form_eV": {"r²SCAN": 0.77}}, {"hop": 2, "between_forms": ["one that isn't listed", "one that isn't listed"], "atoms_that_move_A": [["Cu", 1.91]], "Cu_at_the_top": {"height_A": 0.98, "neighbours_A": {"Cu": [2.37, 2.39, 2.45, 2.46, 2.47]}, "next_atom_beyond_those_A": 2.89, "Voronoi_volume_A3": 14.5, "Bader_charge_e": 0.05}, "top_over_the_lowest_form_eV": {"r²SCAN": 0.78}}, {"hop": 3, "between_forms": ["one that isn't listed", "one that isn't listed"], "atoms_that_move_A": [["Cu", 2.39], ["Cu", 2.23]], "Cu_at_the_top": {"height_A": 1.66, "neighbours_A": {"Cu": [2.35, 2.37, 2.41, 2.49, 2.5, 2.52, 2.53, 2.61]}, "next_atom_beyond_those_A": 2.92, "Voronoi_volume_A3": 13.0}, "top_over_the_lowest_form_eV": {"r²SCAN": 0.95}}, {"hop": 4, "between_forms": ["D", "E"], "atoms_that_move_A": [["Be", 2.36]], "Be_at_the_top": {"height_A": 1.03, "neighbours_A": {"Cu": [2.25, 2.25, 2.32, 2.32, 2.32]}, "next_atom_beyond_those_A": 2.89, "Voronoi_volume_A3": 13.3, "Bader_charge_e": 1.39}, "top_over_its_two_ends_eV": {"r²SCAN": [0.38, 0.33]}, "top_over_the_lowest_form_eV": {"r²SCAN": 1.03}}], "lowest_route_along_[001]": {"hops_in_a_repeat": 10, "repeat_A": {"[001]": 3.58, "[1-30]": 0.0}, "highest_hop": 2, "migration_barrier_eV": {"r²SCAN": 0.78, "PBEsol": 0.81, "RPBE": 0.7}}, "lowest_route_along_[1-30]": {"hops_in_a_repeat": 16, "repeat_A": {"[001]": 0.0, "[1-30]": 5.65}, "highest_hop": 4, "migration_barrier_eV": {"r²SCAN": 1.03, "PBEsol": 1.03, "RPBE": 0.97}}}, {"defect": "Be as an interstitial, or on a site beside an interstitial Cu atom", "searched": {"PET-MAD": {"starts": 139, "forms": 37, "paths": 349}, "r²SCAN": {"forms": 6, "paths": 7, "further_tops_looked_at": 2}}, "forms": [{"form": "A", "Be": {"height_A": 0.0, "neighbours_A": {"Cu": [2.18, 2.18, 2.22, 2.24, 2.24, 2.24, 2.25, 2.4, 2.4]}, "next_atom_beyond_those_A": 2.88, "Voronoi_volume_A3": 9.0, "from_the_nearest_Cu_site_A": 1.99, "Bader_charge_e": 1.47}, "over_the_lowest_form_eV": {"r²SCAN": 0.0}}, {"form": "B", "Be": {"height_A": 1.24, "neighbours_A": {"Cu": [2.22, 2.26, 2.29, 2.33, 2.34, 2.35, 2.41, 2.43, 2.63, 2.75]}, "next_atom_beyond_those_A": 3.11, "Voronoi_volume_A3": 10.5, "from_the_nearest_Cu_site_A": 0.18, "Bader_charge_e": 1.44}, "Cu_atom_farthest_off_a_site": {"height_A": 0.12, "neighbours_A": {"Be": [2.22], "Cu": [2.29, 2.3, 2.34, 2.34, 2.36, 2.38, 2.49, 2.59, 2.6, 2.87]}, "next_atom_beyond_those_A": 3.57, "Voronoi_volume_A3": 10.1, "from_the_nearest_Cu_site_A": 1.93}, "Be_to_that_A": 2.22, "host_atoms_well_off_their_sites": 1, "over_the_lowest_form_eV": {"r²SCAN": 0.52}}, {"form": "C", "Be": {"height_A": 1.75, "neighbours_A": {"Cu": [2.32, 2.33, 2.37, 2.38, 2.39, 2.41, 2.42, 2.43, 2.47, 2.63, 2.89]}, "next_atom_beyond_those_A": 3.43, "Voronoi_volume_A3": 10.8, "from_the_nearest_Cu_site_A": 0.2}, "Cu_atom_farthest_off_a_site": {"height_A": 0.15, "neighbours_A": {"Cu": [2.3, 2.32, 2.33, 2.34, 2.35, 2.38, 2.4, 2.55, 2.57, 2.58, 2.96]}, "next_atom_beyond_those_A": 3.61, "Voronoi_volume_A3": 10.5, "from_the_nearest_Cu_site_A": 1.94}, "Be_to_that_A": 4.11, "host_atoms_well_off_their_sites": 1, "over_the_lowest_form_eV": {"r²SCAN": 0.76}}, {"form": "D", "Be": {"height_A": 1.64, "neighbours_A": {"Cu": [2.43, 2.44, 2.47, 2.47, 2.47, 2.47, 2.49, 2.49, 2.5, 2.5, 2.51]}, "next_atom_beyond_those_A": 3.18, "Voronoi_volume_A3": 11.4, "from_the_nearest_Cu_site_A": 0.09, "Bader_charge_e": 1.33}, "Cu_atom_farthest_off_a_site": {"height_A": 0.09, "neighbours_A": {"Cu": [2.3, 2.32, 2.33, 2.34, 2.34, 2.35, 2.35, 2.53, 2.53, 2.65, 2.89]}, "next_atom_beyond_those_A": 3.71, "Voronoi_volume_A3": 10.3, "from_the_nearest_Cu_site_A": 1.93}, "Be_to_that_A": 4.66, "host_atoms_well_off_their_sites": 1, "over_the_lowest_form_eV": {"r²SCAN": 0.87}}], "lowest_form_over_the_lowest_state_of_Be_here_eV": {"r²SCAN": 0.0, "PBEsol": 0.0, "RPBE": 0.0}, "main_hops": [{"hop": 1, "between_forms": ["A", "B"], "atoms_that_move_A": [["Be", 2.1], ["Cu", 2.03]], "Be_at_the_top": {"height_A": 0.67, "neighbours_A": {"Cu": [2.17, 2.18, 2.26, 2.26, 2.35, 2.37, 2.44, 2.66]}, "next_atom_beyond_those_A": 2.75, "Voronoi_volume_A3": 10.6, "Bader_charge_e": 1.44}, "top_over_its_two_ends_eV": {"r²SCAN": [0.79, 0.27]}, "top_over_the_lowest_form_eV": {"r²SCAN": 0.79}}, {"hop": 2, "between_forms": ["C", "D"], "atoms_that_move_A": [["Cu", 2.08], ["Cu", 2.07]], "Cu_at_the_top": {"height_A": 0.6, "neighbours_A": {"Cu": [2.31, 2.32, 2.36, 2.36, 2.5, 2.51, 2.52, 2.68, 2.73, 2.88]}, "next_atom_beyond_those_A": 3.07, "Voronoi_volume_A3": 11.9, "Bader_charge_e": -0.03}, "top_over_its_two_ends_eV": {"r²SCAN": [0.42, 0.31]}, "top_over_the_lowest_form_eV": {"r²SCAN": 1.18}}, {"hop": 3, "between_forms": ["D", "A"], "atoms_that_move_A": [["Cu", 2.42], ["Be", 2.02], ["Cu", 1.86]], "Be_at_the_top": {"height_A": 0.46, "neighbours_A": {"Cu": [2.25, 2.26, 2.28, 2.38, 2.39, 2.4, 2.43, 2.47, 2.48, 2.51]}, "next_atom_beyond_those_A": 3.36, "Voronoi_volume_A3": 10.8, "Bader_charge_e": 1.43}, "top_over_its_two_ends_eV": {"r²SCAN": [0.34, 1.21]}, "top_over_the_lowest_form_eV": {"r²SCAN": 1.21}}, {"hop": 4, "between_forms": ["C", "C"], "atoms_that_move_A": [["Cu", 2.52], ["Cu", 1.9], ["Cu", 1.89]], "Cu_at_the_top": {"height_A": 1.02, "neighbours_A": {"Cu": [2.33, 2.35, 2.38, 2.38, 2.4, 2.41, 2.52, 2.72, 2.87]}, "next_atom_beyond_those_A": 3.09, "Voronoi_volume_A3": 12.5}, "top_over_its_two_ends_eV": {"r²SCAN": [0.51, 0.51]}, "top_over_the_lowest_form_eV": {"r²SCAN": 1.27}}], "lowest_route_along_[001]": {"hops_in_a_repeat": 3, "repeat_A": {"[001]": 3.58, "[1-30]": 0.0}, "highest_hop": 1, "migration_barrier_eV": {"r²SCAN": 0.79, "PBEsol": 0.77, "RPBE": 0.72}}, "lowest_route_along_[1-30]": {"hops_in_a_repeat": 6, "repeat_A": {"[001]": 0.0, "[1-30]": 5.65}, "highest_hop": 4, "migration_barrier_eV": {"r²SCAN": 1.27, "PBEsol": 1.33, "RPBE": 1.14}}}], "result": {"in the perfect crystal": {"carried_in_r²SCAN_by": "Be in place of Cu, with one Cu vacancy", "activation_energy_eV": {"r²SCAN": 1.79, "PBEsol": 1.89, "RPBE": 1.57}}, "along [001]": {"carried_in_r²SCAN_by": "Be as an interstitial, or on a site beside an interstitial Cu atom", "activation_energy_eV": {"r²SCAN": 0.79, "PBEsol": 0.77, "RPBE": 0.72}}, "along [1-30]": {"carried_in_r²SCAN_by": "Be as an interstitial, or on a site beside an interstitial Cu atom", "activation_energy_eV": {"r²SCAN": 1.27, "PBEsol": 1.33, "RPBE": 1.14}}, "segregation_energy_eV_negative_if_bound": {"r²SCAN": -0.51, "PBEsol": -0.54, "RPBE": -0.51}, "easiest_top_over_the_lowest_state_in_the_perfect_crystal_eV": {"r²SCAN": 0.28, "PBEsol": 0.23, "RPBE": 0.21}, "easiest_direction_less_the_perfect_crystal_eV": {"r²SCAN": -1.01, "PBEsol": -1.12, "RPBE": -0.86}, "agreement": "The methods agree on the sign. In r²SCAN, PBEsol and RPBE the activation energy is lower along the boundary. They span 0.26 eV, or 23% of the largest.", "with_the_segregation_energy_counted": {"about": "That difference plus the segregation energy is the change in the activation energy of the flux of Be, while it's dilute and in equilibrium with the perfect crystal. A strongly bound one soon fills its sites, and then gains less.", "easiest_direction_less_the_perfect_crystal_eV": {"r²SCAN": -1.52, "PBEsol": -1.66, "RPBE": -1.37}, "agreement": "The methods agree on the sign. In r²SCAN, PBEsol and RPBE that flux has a lower activation energy along the boundary. They span 0.29 eV, or 17% of the largest."}, "log10_rates": {"about": "The common logarithm of (kT/h) exp(−E/kT), per second, with that activation energy as E. The prefactor is assumed, and entropies and correlation are left out, so it may be off by a few powers of ten.", "at_100_C": {"easiest direction": {"r²SCAN": 2.2, "PBEsol": 2.5, "RPBE": 3.2, "spread": 1.0}, "perfect crystal": {"r²SCAN": -11.3, "PBEsol": -12.6, "RPBE": -8.3, "spread": 4.3}}, "at_400_C": {"easiest direction": {"r²SCAN": 7.2, "PBEsol": 7.4, "RPBE": 7.8, "spread": 0.6}, "perfect crystal": {"r²SCAN": -0.3, "PBEsol": -1.0, "RPBE": 1.4, "spread": 2.4}}}}, "structures": {"of": "Be as an interstitial, or on a site beside an interstitial Cu atom, at the boundary, relaxed in r²SCAN", "cell_A": [[7.1513, 5.6536, 0.0], [-7.1513, 5.6536, 0.0], [0.0, 0.0, 23.2678]], "boundary_at_z_A": 11.63, "symbols": "Cu Cu Cu Cu Cu Cu Cu Cu Cu Cu Cu Cu Cu Cu Cu Cu Cu Cu Cu Cu Cu Cu Cu Cu Cu Cu Cu Cu Cu Cu Cu Cu Cu Cu Cu Cu Cu Cu Cu Cu Cu Cu Cu Cu Cu Cu Cu Cu Cu Cu Cu Cu Cu Cu Cu Cu Cu Cu Cu Cu Cu Cu Cu Cu Cu Cu Cu Cu Cu Cu Cu Cu Cu Cu Cu Cu Cu Cu Cu Cu Cu Cu Cu Cu Cu Cu Cu Cu Cu Cu Cu Cu Cu Cu Cu Cu Cu Cu Cu Cu Cu Cu Cu Cu Cu Cu Cu Cu Cu Cu Cu Cu Cu Cu Cu Cu Cu Cu Cu Cu Cu Cu Cu Cu Cu Cu Cu Cu Cu Cu Cu Cu Cu Cu Cu Cu Cu Cu Cu Cu Cu Cu Cu Cu Cu Cu Cu Cu Cu Cu Cu Cu Cu Cu Cu Cu Cu Cu Cu Cu Be", "lowest_form_A": [[-0.89, 10.37, 0.0], [-2.68, 6.55, 0.0], [-2.68, 8.78, 1.15], [-0.89, 7.06, 1.56], [-0.89, 7.06, 21.7], [-2.68, 8.78, 22.12], [2.68, 4.71, 0.0], [0.89, 0.9, 0.0], [0.89, 3.13, 1.15], [2.68, 1.4, 1.56], [2.68, 1.4, 21.7], [0.89, 3.13, 22.12], [2.68, 10.37, 0.0], [0.89, 6.55, 0.0], [0.89, 8.78, 1.15], [2.68, 7.06, 1.56], [2.68, 7.06, 21.7], [0.89, 8.78, 22.12], [6.26, 10.37, 0.0], [4.47, 6.55, 0.0], [4.47, 8.78, 1.15], [6.26, 7.06, 1.56], [6.26, 7.06, 21.7], [4.47, 8.78, 22.12], [-2.68, 11.01, 2.1], [-0.89, 9.35, 2.7], [-2.68, 7.61, 3.29], [-0.9, 5.93, 3.82], [-2.68, 9.89, 4.39], [-0.9, 8.19, 4.97], [-2.68, 6.49, 5.54], [-0.88, 10.46, 6.07], [-2.68, 8.76, 6.66], [-0.9, 7.06, 7.24], [-2.68, 11.05, 7.73], [-0.87, 9.35, 8.31], [-2.68, 7.6, 8.95], [-0.88, 5.92, 9.52], [-2.68, 9.97, 9.9], [-0.84, 8.14, 10.47], [-2.68, 6.45, 11.62], [-0.99, 10.37, 11.63], [-0.83, 8.14, 12.8], [-2.68, 9.98, 13.37], [-0.88, 5.92, 13.74], [-2.68, 7.6, 14.31], [-0.87, 9.35, 14.96], [-2.68, 11.05, 15.54], [-0.9, 7.06, 16.03], [-2.68, 8.76, 16.6], [-0.89, 10.46, 17.2], [-2.68, 6.49, 17.73], [-0.9, 8.19, 18.3], [-2.68, 9.89, 18.88], [-0.9, 5.93, 19.44], [-2.68, 7.61, 19.98], [-0.89, 9.35, 20.56], [-2.68, 11.01, 21.17], [0.89, 5.36, 2.1], [2.68, 3.7, 2.7], [0.9, 1.96, 3.29], [2.69, 0.28, 3.82], [0.89, 4.24, 4.38], [2.69, 2.54, 4.97], [0.9, 0.84, 5.53], [2.68, 4.81, 6.07], [0.89, 3.1, 6.64], [2.69, 1.4, 7.24], [0.89, 5.36, 7.79], [2.67, 3.69, 8.31], [0.89, 1.95, 8.89], [2.67, 0.26, 9.52], [0.92, 4.25, 10.07], [2.63, 2.48, 10.47], [0.84, 0.88, 11.63], [2.79, 4.72, 11.63], [2.63, 2.49, 12.8], [0.92, 4.25, 13.19], [2.67, 0.27, 13.74], [0.89, 1.95, 14.38], [2.67, 3.7, 14.96], [0.89, 5.36, 15.48], [2.7, 1.4, 16.03], [0.89, 3.11, 16.63], [2.68, 4.81, 17.2], [0.9, 0.84, 17.74], [2.69, 2.54, 18.3], [0.89, 4.24, 18.89], [2.68, 0.28, 19.44], [0.9, 1.96, 19.98], [2.68, 3.7, 20.56], [0.89, 5.36, 21.17], [0.9, 11.01, 2.1], [2.68, 9.35, 2.7], [0.89, 7.61, 3.29], [2.68, 5.93, 3.82], [0.9, 9.89, 4.38], [2.68, 8.2, 4.96], [0.89, 6.49, 5.53], [2.69, 10.46, 6.09], [0.9, 8.76, 6.64], [2.69, 7.06, 7.22], [0.9, 11.02, 7.79], [2.68, 9.34, 8.34], [0.9, 7.61, 8.89], [2.66, 5.96, 9.52], [0.87, 9.9, 10.07], [2.66, 8.17, 10.48], [0.95, 6.53, 11.63], [2.66, 10.38, 11.63], [2.66, 8.17, 12.78], [0.88, 9.9, 13.19], [2.66, 5.96, 13.75], [0.91, 7.61, 14.38], [2.68, 9.34, 14.93], [0.9, 11.02, 15.48], [2.69, 7.06, 16.05], [0.9, 8.76, 16.63], [2.69, 10.46, 17.18], [0.89, 6.49, 17.74], [2.68, 8.2, 18.31], [0.9, 9.9, 18.89], [2.68, 5.93, 19.45], [0.89, 7.61, 19.98], [2.68, 9.35, 20.57], [0.9, 11.01, 21.17], [4.47, 11.01, 2.1], [6.26, 9.35, 2.7], [4.47, 7.61, 3.28], [6.26, 5.93, 3.82], [4.47, 9.89, 4.39], [6.26, 8.2, 4.96], [4.47, 6.5, 5.5], [6.25, 10.46, 6.09], [4.47, 8.76, 6.66], [6.26, 7.06, 7.22], [4.47, 11.02, 7.81], [6.26, 9.34, 8.34], [4.47, 7.59, 8.94], [6.28, 5.95, 9.52], [4.47, 9.88, 10.08], [6.29, 8.17, 10.48], [4.47, 6.66, 11.64], [6.29, 10.38, 11.63], [6.29, 8.17, 12.78], [4.47, 9.88, 13.18], [6.29, 5.96, 13.75], [4.47, 7.59, 14.33], [6.26, 9.34, 14.93], [4.47, 11.02, 15.45], [6.26, 7.06, 16.05], [4.47, 8.76, 16.61], [6.25, 10.46, 17.18], [4.47, 6.5, 17.76], [6.26, 8.2, 18.31], [4.47, 9.89, 18.88], [6.26, 5.93, 19.45], [4.47, 7.61, 19.99], [6.26, 9.35, 20.57], [4.47, 11.01, 21.17], [-2.68, 8.66, 11.64]], "top_of_the_easiest_route_A": [[-0.89, 10.37, 0.0], [-2.68, 6.55, 0.0], [-2.68, 8.78, 1.15], [-0.89, 7.06, 1.56], [-0.89, 7.06, 21.7], [-2.68, 8.78, 22.12], [2.68, 4.71, 0.0], [0.89, 0.9, 0.0], [0.89, 3.13, 1.15], [2.68, 1.4, 1.56], [2.68, 1.4, 21.7], [0.89, 3.13, 22.12], [2.68, 10.37, 0.0], [0.89, 6.55, 0.0], [0.89, 8.78, 1.15], [2.68, 7.06, 1.56], [2.68, 7.06, 21.7], [0.89, 8.78, 22.12], [6.26, 10.37, 0.0], [4.47, 6.55, 0.0], [4.47, 8.78, 1.15], [6.26, 7.06, 1.56], [6.26, 7.06, 21.7], [4.47, 8.78, 22.12], [-2.68, 11.02, 2.1], [-0.89, 9.37, 2.7], [-2.67, 7.64, 3.29], [-0.88, 5.96, 3.83], [-2.68, 9.94, 4.39], [-0.88, 8.25, 4.97], [-2.65, 6.55, 5.54], [-0.88, 10.52, 6.1], [-2.66, 8.84, 6.66], [-0.87, 7.15, 7.25], [-2.68, 11.11, 7.75], [-0.87, 9.41, 8.44], [-2.63, 7.74, 8.89], [-0.84, 6.27, 9.8], [-2.74, 10.13, 9.95], [0.38, 8.32, 11.06], [-2.75, 6.4, 11.81], [-0.91, 10.36, 11.56], [-1.0, 7.99, 12.88], [-2.64, 9.8, 13.22], [-0.92, 5.79, 13.83], [-2.72, 7.49, 14.44], [-0.91, 9.26, 14.97], [-2.68, 10.94, 15.49], [-0.9, 6.98, 16.06], [-2.69, 8.7, 16.65], [-0.9, 10.4, 17.2], [-2.69, 6.44, 17.74], [-0.9, 8.14, 18.32], [-2.69, 9.86, 18.9], [-0.9, 5.9, 19.45], [-2.69, 7.58, 19.98], [-0.9, 9.33, 20.57], [-2.69, 11.0, 21.18], [0.9, 5.37, 2.1], [2.69, 3.72, 2.7], [0.9, 1.98, 3.28], [2.7, 0.31, 3.82], [0.9, 4.28, 4.39], [2.7, 2.59, 4.97], [0.91, 0.9, 5.51], [2.67, 4.86, 6.09], [0.9, 3.17, 6.67], [2.72, 1.48, 7.24], [0.87, 5.46, 7.85], [2.66, 3.78, 8.34], [0.93, 2.0, 8.96], [2.82, 0.4, 9.54], [0.89, 4.3, 10.11], [2.78, 2.58, 10.49], [0.88, 0.96, 11.65], [2.76, 4.71, 11.66], [2.73, 2.42, 12.79], [0.92, 4.09, 13.23], [2.64, 0.18, 13.78], [0.9, 1.86, 14.35], [2.69, 3.6, 14.96], [0.89, 5.28, 15.49], [2.65, 1.32, 16.07], [0.89, 3.03, 16.62], [2.68, 4.74, 17.2], [0.88, 0.78, 17.75], [2.67, 2.49, 18.32], [0.89, 4.2, 18.89], [2.68, 0.24, 19.45], [0.89, 1.93, 19.98], [2.68, 3.68, 20.57], [0.89, 5.34, 21.17], [0.9, 11.02, 2.1], [2.69, 9.37, 2.7], [0.9, 7.64, 3.29], [2.68, 5.96, 3.83], [0.9, 9.94, 4.38], [2.7, 8.25, 4.96], [0.9, 6.55, 5.54], [2.72, 10.53, 6.08], [0.91, 8.85, 6.63], [2.7, 7.13, 7.22], [0.92, 11.13, 7.72], [2.74, 9.46, 8.3], [0.94, 7.76, 8.82], [2.6, 6.05, 9.56], [0.98, 10.24, 9.92], [2.75, 8.27, 10.43], [0.93, 6.26, 12.0], [2.61, 10.36, 11.65], [2.61, 8.06, 12.75], [0.83, 9.79, 13.21], [2.71, 5.84, 13.79], [0.88, 7.5, 14.38], [2.65, 9.24, 14.93], [0.87, 10.94, 15.48], [2.68, 6.98, 16.06], [0.88, 8.69, 16.63], [2.66, 10.39, 17.19], [0.89, 6.44, 17.75], [2.68, 8.14, 18.31], [0.89, 9.85, 18.89], [2.68, 5.9, 19.45], [0.89, 7.58, 19.99], [2.68, 9.33, 20.57], [0.9, 11.0, 21.18], [4.48, 11.02, 2.1], [6.26, 9.37, 2.7], [4.47, 7.64, 3.28], [6.26, 5.96, 3.82], [4.49, 9.94, 4.38], [6.27, 8.24, 4.96], [4.48, 6.55, 5.52], [6.28, 10.52, 6.1], [4.5, 8.84, 6.66], [6.28, 7.15, 7.23], [4.56, 11.12, 7.83], [6.29, 9.44, 8.38], [4.48, 7.68, 8.9], [6.25, 6.05, 9.5], [4.52, 9.99, 10.07], [6.26, 8.21, 10.5], [4.48, 6.61, 11.62], [6.24, 10.33, 11.7], [6.24, 8.09, 12.8], [4.42, 9.78, 13.21], [6.25, 5.86, 13.73], [4.44, 7.52, 14.34], [6.24, 9.24, 14.95], [4.44, 10.92, 15.5], [6.25, 6.98, 16.03], [4.45, 8.68, 16.62], [6.25, 10.39, 17.19], [4.47, 6.44, 17.74], [6.25, 8.14, 18.3], [4.46, 9.85, 18.88], [6.25, 5.9, 19.46], [4.47, 7.58, 19.98], [6.25, 9.33, 20.56], [4.47, 11.0, 21.17], [-1.99, 8.35, 10.97]]}, "run_times": ["search for forms and paths on the learned potential PET-MAD, 19 runs (107 to 161 atoms): 2 to 859 s each on 8 vCPUs (AMD EPYC, Intel Xeon).", "search for forms and paths on the learned potential PET-MAD, 2 runs (159 to 161 atoms): 2,509 to 3,778 s each on 16 vCPUs (AMD EPYC, Intel Xeon).", "force constants on the learned potential PET-MAD, from which DFT's optimiser starts, 19 runs (159 to 161 atoms): 41 to 230 s each on 8 vCPUs (AMD EPYC, Intel Xeon).", "r²SCAN relaxations of forms, paths and saddles in the DFT code, 21 runs (159 to 161 atoms): 11 to 76 s each on one H100.", "r²SCAN single point, with a search for lower electronic states, in the DFT code, 28 runs (107 to 161 atoms): 33 to 69 s each on one H100.", "PBEsol stresses of the perfect crystal, for its lattice, in the DFT code (1 atoms): 4 s on 16 vCPUs (AMD EPYC).", "PBEsol single point, with a search for lower electronic states, in the DFT code, 9 runs (159 to 161 atoms): 25 to 34 s each on one H100.", "RPBE stresses of the perfect crystal, for its lattice, in the DFT code (1 atoms): 5 s on 16 vCPUs (AMD EPYC).", "RPBE single point, with a search for lower electronic states, in the DFT code, 9 runs (159 to 161 atoms): 27 to 40 s each on one H100.", "r²SCAN single point, with a search for lower electronic states, in the DFT code, 2 runs (108 to 160 atoms): 371 to 796 s each on 16 vCPUs (AMD EPYC).", "PBEsol single point, with a search for lower electronic states, in the DFT code (160 atoms): 453 s on 16 vCPUs (AMD EPYC).", "RPBE single point, with a search for lower electronic states, in the DFT code (160 atoms): 482 s on 16 vCPUs (AMD EPYC).", "r²SCAN relaxations of forms, paths and saddles in the DFT code, 9 runs (107 to 109 atoms): 183 to 1,012 s each on 8 vCPUs (AMD EPYC 9755).", "PBEsol single point, with a search for lower electronic states, in the DFT code, 9 runs (107 to 109 atoms): 311 to 701 s each on 8 vCPUs (AMD EPYC, AMD EPYC 9755).", "RPBE single point, with a search for lower electronic states, in the DFT code, 9 runs (107 to 109 atoms): 339 to 714 s each on 8 vCPUs (AMD EPYC, AMD EPYC 9755)."]}